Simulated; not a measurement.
{"material": "amorphous SiO₂/largely crystalline HfO₂ with an oxide layer of 75% Be and 25% Ta", "family": "dipole layers between amorphous silica and largely crystalline hafnia", "design": {"dopant": "Be", "codopant": "Ta", "share": 25}, "added_cations_1e14_per_cm2": {"Be": 5.44, "Ta": 1.81}, "method": "Learned potentials made this structure. NEP89 quenched the two films, and PET-MAD relaxed them, and then, with every mass set to 25 u, melted the middle of the stack at 5000 K, held it at 3200 K for 4.5 ps, cooled it to 1400 K in 9 ps and then to 100 K, and relaxed it. r²SCAN at 500 eV (PAW, Γ point, dipole correction) then relaxed it for up to 12 steps, towards 0.12 eV/Å. Atoms tagged 0 stayed where the potentials put them, and those tagged 2 moved as one body. The undoped stacks' and crystalline oxides' values were calculated beforehand in the DFT code, with the same PAW files. A threshold shift is the vacuum step of a blank, which is the same stack with a layer of HfO₂, less this stack's.", "check_against_measurements": "This method missed its check: for six elements, differences between mean shifts were 0.32 V off, where 0.25 was allowed and predicting no change gives 0.44. That supports a large change's direction, and not its size. The other quantities are unchecked. No measured shift was compared for Be.", "limits": "There is no silicon channel, gate metal or fixed charge, and the layer was put at the interface by hand. The potentials have no explicit long-range electrostatics. PET-MAD's energies favour large dipoles more than r²SCAN's do, so it probably exaggerates differences between layers. The slab's free faces can set its gap. The melt's height is fixed by an assumed volume for each oxide, which the added thickness mostly repeats.", "note": "This is one small glass. Its step scatters from glass to glass by 0.6 to 1.2 V, depending on the layer, so only the mean of many is a prediction. A state's shares are as the DFT code divides it among the atoms, and another division would give other shares.", "zero_of_the_shifts": "The blank only adds HfO₂ to HfO₂, which should shift nothing, yet its vacuum step lies 0.26 ± 0.05 V from that of the stack with no layer, for an unknown cause. So the zero of these shifts is unsure by about that much, and those from the blank were mostly more negative than the measured ones.", "threshold_shift_of_all_cells_V": {"mean": 0.172, "standard_error": 0.075, "cells": 128, "mean_from_the_stack_with_no_layer": 0.437}, "r2SCAN": {"vacuum_step_hafnia_less_silica_eV": -1.704, "slab_gap_eV": 4.152, "highest_filled_state_shares": {"Si": 0.02, "O": 0.94, "Hf": 0.0, "Be": 0.04, "Ta": 0.0}, "lowest_empty_state_shares": {"Si": 0.0, "O": 0.4, "Hf": 0.6, "Be": 0.0, "Ta": 0.0}, "threshold_shift_V": -0.129, "largest_force_left_eV_per_angstrom": 0.112, "dopants": {"Be": {"effective_coordination_number": 3.16, "oxygen_bond_angstrom": 1.563, "share_of_its_oxygens_on_Si": 0.53, "share_of_its_oxygens_on_Hf": 0.53}, "Ta": {"effective_coordination_number": 4.67, "oxygen_bond_angstrom": 1.905, "share_of_its_oxygens_on_Si": 0.44, "share_of_its_oxygens_on_Hf": 0.33}}, "Si_O_Si_bridges": 38, "oxygens_on_one_Si": 20, "O_O_bonds": 0}, "structure_from_the_learned_potentials": {"cell_angstrom": [10.5, 10.5, 28.0], "elements": "Si O O O O Si O Si O O O O O O O O Si O O O O Si Si O Si Si Si Si O O O O O O O O O Si O O O Si Si O O O Si O Si Si Si Si O O Si O O O O O O O Si Si O O Si Si O Si O O Hf O O O Hf O O Hf O Hf Hf Hf O O O Hf Hf Hf O O O O O O O O O O O Hf O Hf Hf O O O Hf Hf O Hf O Hf O O O O O Hf Hf O O O O O Hf O O O O Hf Hf O Hf O O O O O O O Hf Hf O O O Be Be Ta Ta Be O O O Be O O O O Be O Be", "tags": "1111100110011010000000000111011101111111110010011001101101101011000000012121111111212112121212121221222211211111112122222122211122122111222212221111111111111111111", "positions_angstrom": [[1.803, 5.431, 13.929], [5.758, 4.328, 11.316], [10.424, 9.803, 12.153], [1.737, 6.145, 12.455], [3.938, 10.314, 10.303], [8.188, 0.898, 6.754], [1.486, 5.811, 5.105], [3.469, 9.053, 11.235], [2.265, 0.076, 16.933], [5.612, 6.841, 7.101], [10.018, 4.666, 8.364], [8.162, 3.472, 10.062], [8.779, 6.006, 14.41], [2.063, 1.444, 7.725], [8.777, 9.165, 10.248], [3.98, 1.221, 5.776], [5.26, 0.381, 6.347], [0.76, 6.857, 7.42], [5.217, 0.581, 7.947], [10.128, 4.132, 5.858], [8.543, 2.496, 7.08], [6.962, 6.324, 7.9], [1.515, 7.2, 6.014], [6.756, 0.891, 5.942], [4.861, 9.972, 9.055], [1.527, 6.714, 10.946], [9.52, 2.565, 10.45], [6.42, 8.556, 16.229], [9.312, 0.175, 5.779], [1.418, 0.048, 10.086], [8.039, 5.511, 11.764], [0.096, 3.528, 11.189], [3.102, 7.544, 6.228], [0.095, 7.446, 10.87], [3.981, 2.994, 12.931], [2.549, 9.832, 12.334], [6.266, 9.439, 9.648], [2.058, 9.442, 18.052], [2.621, 7.853, 10.6], [10.297, 1.745, 9.166], [6.711, 5.578, 9.326], [5.428, 3.644, 12.76], [1.259, 4.335, 5.818], [4.125, 8.691, 8.362], [1.582, 5.672, 9.712], [7.865, 5.227, 7.034], [2.407, 1.551, 6.094], [8.73, 7.916, 12.626], [8.059, 6.482, 13.068], [0.943, 5.465, 8.241], [9.067, 4.085, 7.113], [7.728, 9.166, 9.041], [6.691, 2.567, 12.748], [0.387, 9.993, 7.644], [9.602, 8.548, 11.453], [9.115, 0.858, 14.056], [1.448, 0.438, 5.398], [5.069, 9.267, 16.831], [3.256, 5.539, 14.643], [7.754, 7.709, 8.333], [8.994, 1.46, 11.504], [8.077, 10.421, 8.099], [7.2, 4.686, 10.61], [1.294, 0.116, 11.703], [0.643, 8.482, 5.461], [5.111, 9.277, 6.022], [0.287, 9.986, 6.021], [4.492, 8.036, 6.906], [2.027, 2.975, 5.361], [0.948, 0.635, 8.645], [1.867, 4.512, 7.321], [0.966, 1.466, 12.521], [8.488, 9.638, 21.357], [7.293, 8.369, 17.59], [4.607, 9.631, 22.843], [3.828, 4.301, 17.079], [9.9, 0.835, 18.735], [8.89, 2.607, 19.222], [5.977, 9.565, 19.342], [2.31, 6.003, 17.415], [6.518, 7.0, 13.335], [4.897, 7.898, 18.699], [0.653, 0.877, 22.454], [3.983, 0.242, 15.599], [7.373, 0.889, 21.074], [8.694, 6.363, 19.235], [4.372, 9.155, 14.324], [5.905, 0.884, 22.467], [4.982, 5.423, 15.629], [3.245, 6.122, 21.363], [3.326, 9.372, 19.086], [1.798, 9.624, 22.881], [7.719, 2.224, 15.476], [4.608, 6.126, 22.844], [3.455, 6.073, 19.21], [1.8, 6.122, 22.882], [2.848, 2.026, 15.299], [7.053, 6.138, 22.895], [1.803, 2.623, 22.881], [1.37, 4.158, 17.247], [4.658, 4.382, 20.879], [0.656, 7.875, 22.458], [4.654, 0.879, 20.882], [0.655, 4.375, 22.457], [2.586, 2.48, 17.384], [4.447, 1.372, 17.248], [4.61, 2.634, 22.836], [5.755, 4.529, 14.08], [7.661, 2.734, 17.424], [10.17, 7.719, 18.689], [7.231, 0.739, 17.976], [5.405, 0.987, 18.92], [4.051, 6.912, 16.959], [10.439, 4.094, 18.744], [9.9, 0.889, 20.87], [3.591, 2.736, 19.206], [9.905, 7.883, 20.874], [4.658, 7.874, 20.885], [9.858, 9.638, 22.828], [5.904, 4.384, 22.469], [8.491, 6.138, 21.363], [0.7, 9.721, 18.893], [7.376, 7.886, 21.077], [7.053, 2.636, 22.889], [7.05, 9.636, 22.886], [8.788, 9.569, 19.22], [4.982, 4.443, 18.787], [6.072, 6.228, 18.845], [2.127, 0.874, 21.066], [9.859, 6.132, 22.836], [6.237, 2.853, 18.986], [8.489, 2.639, 21.358], [3.244, 9.625, 21.364], [0.95, 2.213, 18.718], [7.714, 6.12, 17.476], [6.408, 4.472, 17.008], [9.902, 4.386, 20.873], [2.131, 7.873, 21.073], [7.375, 4.391, 21.079], [2.127, 4.374, 21.068], [8.949, 4.383, 17.413], [9.861, 2.634, 22.83], [5.906, 7.882, 22.472], [3.243, 2.626, 21.359], [4.795, 8.37, 11.788], [1.587, 7.972, 17.508], [6.769, 10.245, 12.572], [9.788, 0.886, 12.652], [7.366, 9.676, 18.527], [7.118, 1.171, 13.82], [5.867, 8.758, 13.286], [2.88, 2.888, 13.98], [9.493, 7.051, 16.829], [1.565, 3.812, 13.599], [9.611, 1.418, 16.871], [9.892, 6.415, 15.384], [0.872, 6.083, 15.105], [7.024, 9.309, 14.96], [0.762, 6.002, 18.881], [5.494, 1.101, 14.708], [9.108, 1.482, 15.457], [6.381, 6.919, 15.939], [0.893, 3.068, 12.352]]}, "structure_after_r2SCAN": {"cell_angstrom": [10.5, 10.5, 28.0], "elements": "Si O O O O Si O Si O O O O O O O O Si O O O O Si Si O Si Si Si Si O O O O O O O O O Si O O O Si Si O O O Si O Si Si Si Si O O Si O O O O O O O Si Si O O Si Si O Si O O Hf O O O Hf O O Hf O Hf Hf Hf O O O Hf Hf Hf O O O O O O O O O O O Hf O Hf Hf O O O Hf Hf O Hf O Hf O O O O O Hf Hf O O O O O Hf O O O O Hf Hf O Hf O O O O O O O Hf Hf O O O Be Be Ta Ta Be O O O Be O O O O Be O Be", "tags": "1111100110011010000000000111011101111111110010011001101101101011000000012121111111212112121212121221222211211111112122222122211122122111222212221111111111111111111", "positions_angstrom": [[1.874, 5.167, 13.844], [5.707, 4.177, 11.152], [10.478, 9.585, 12.078], [1.84, 5.973, 12.424], [3.964, 10.254, 10.338], [8.188, 0.898, 6.754], [1.486, 5.811, 5.105], [3.505, 8.948, 11.218], [2.383, -0.299, 16.71], [5.612, 6.841, 7.101], [10.018, 4.666, 8.364], [8.097, 3.294, 9.939], [8.939, 5.821, 14.155], [2.063, 1.444, 7.725], [8.87, 9.106, 10.156], [3.98, 1.221, 5.776], [5.26, 0.381, 6.347], [0.76, 6.857, 7.42], [5.217, 0.581, 7.947], [10.128, 4.132, 5.858], [8.543, 2.496, 7.08], [6.962, 6.324, 7.9], [1.515, 7.2, 6.014], [6.756, 0.891, 5.942], [4.861, 9.972, 9.055], [1.52, 6.604, 10.961], [9.447, 2.436, 10.415], [6.496, 8.15, 16.027], [9.312, 0.175, 5.779], [1.452, 0.003, 10.057], [8.079, 5.27, 11.618], [-0.014, 3.401, 11.194], [3.102, 7.544, 6.228], [0.014, 7.18, 10.966], [3.913, 2.723, 12.666], [2.619, 9.755, 12.35], [6.281, 9.44, 9.632], [2.18, 9.057, 17.82], [2.484, 7.856, 10.626], [10.274, 1.686, 9.151], [6.704, 5.529, 9.286], [5.37, 3.346, 12.513], [1.259, 4.335, 5.818], [4.125, 8.691, 8.362], [1.618, 5.614, 9.698], [7.865, 5.227, 7.034], [2.407, 1.551, 6.094], [8.5, 7.786, 12.428], [8.069, 6.245, 12.897], [0.943, 5.465, 8.241], [9.067, 4.085, 7.113], [7.738, 9.164, 9.024], [6.605, 2.263, 12.378], [0.387, 9.993, 7.644], [9.566, 8.392, 11.383], [9.113, 0.494, 13.878], [1.448, 0.438, 5.398], [5.16, 8.896, 16.618], [3.302, 5.201, 14.595], [7.754, 7.709, 8.333], [8.939, 1.289, 11.452], [8.077, 10.421, 8.099], [7.162, 4.527, 10.485], [1.335, -0.046, 11.665], [0.643, 8.482, 5.461], [5.111, 9.277, 6.022], [0.287, 9.986, 6.021], [4.492, 8.036, 6.906], [2.027, 2.975, 5.361], [0.948, 0.635, 8.645], [1.867, 4.512, 7.321], [0.907, 1.293, 12.451], [8.617, 9.21, 21.121], [7.309, 7.942, 17.429], [4.736, 9.203, 22.607], [3.933, 3.882, 16.86], [9.99, 0.43, 18.496], [8.998, 2.2, 18.996], [6.086, 9.168, 19.158], [2.409, 5.604, 17.096], [6.485, 6.592, 13.187], [5.04, 7.48, 18.497], [0.783, 0.448, 22.218], [4.076, -0.125, 15.337], [7.502, 0.461, 20.838], [8.842, 5.941, 19.02], [4.494, 8.742, 14.142], [6.034, 0.456, 22.232], [5.112, 5.031, 15.455], [3.374, 5.694, 21.127], [3.448, 8.978, 18.853], [1.928, 9.196, 22.646], [7.71, 1.885, 15.248], [4.737, 5.698, 22.609], [3.573, 5.639, 18.981], [1.929, 5.693, 22.646], [2.906, 1.651, 15.048], [7.182, 5.71, 22.66], [1.932, 2.195, 22.645], [1.473, 3.738, 16.993], [4.787, 3.954, 20.644], [0.785, 7.447, 22.223], [4.783, 0.451, 20.646], [0.784, 3.946, 22.222], [2.685, 2.073, 17.142], [4.578, 0.998, 16.96], [4.74, 2.206, 22.601], [5.762, 4.112, 13.885], [7.742, 2.334, 17.212], [10.316, 7.324, 18.475], [7.324, 0.319, 17.751], [5.482, 0.563, 18.662], [4.196, 6.511, 16.773], [10.549, 3.692, 18.489], [10.03, 0.46, 20.634], [3.703, 2.281, 18.97], [10.034, 7.455, 20.639], [4.787, 7.446, 20.649], [9.987, 9.21, 22.592], [6.033, 3.956, 22.234], [8.62, 5.71, 21.127], [0.816, 9.333, 18.656], [7.505, 7.458, 20.841], [7.183, 2.207, 22.654], [7.179, 9.207, 22.651], [8.894, 9.146, 18.974], [5.068, 4.035, 18.57], [6.198, 5.796, 18.669], [2.256, 0.446, 20.83], [9.988, 5.704, 22.6], [6.328, 2.425, 18.76], [8.618, 2.21, 21.123], [3.373, 9.197, 21.128], [1.042, 1.794, 18.463], [7.814, 5.719, 17.302], [6.504, 4.08, 16.808], [10.031, 3.958, 20.638], [2.26, 7.445, 20.837], [7.504, 3.963, 20.843], [2.256, 3.946, 20.832], [9.044, 3.988, 17.18], [9.99, 2.206, 22.594], [6.036, 7.453, 22.236], [3.372, 2.198, 21.124], [4.816, 8.14, 11.62], [1.722, 7.585, 17.279], [6.822, 9.957, 12.361], [9.811, 0.666, 12.528], [7.452, 9.272, 18.327], [7.16, 0.937, 13.494], [5.992, 8.418, 13.095], [2.879, 2.564, 13.777], [9.549, 6.735, 16.643], [1.584, 3.575, 13.494], [9.637, 1.059, 16.647], [9.976, 6.165, 15.222], [0.967, 5.802, 15.049], [7.121, 8.886, 14.764], [0.887, 5.59, 18.592], [5.541, 0.744, 14.379], [9.067, 1.088, 15.265], [6.517, 6.508, 15.74], [0.826, 2.886, 12.294]]}, "run_times": ["melt and quench of 2 cells with the learned potential PET-MAD, 64 runs (163 atoms): 3,108 to 7,064 s each on 4 vCPUs (AMD EPYC).", "r²SCAN relaxation, 128 runs (163 atoms): 104 to 1,560 s each on 16 vCPUs (AMD EPYC, Intel Xeon).", "HSE06 single point, 4 runs (163 atoms): 369 to 661 s each on 16 vCPUs (AMD EPYC, Intel Xeon)."]}